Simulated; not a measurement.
{"series": "Core levels after a step on bare TiN(100): a precursor of Mo dissociates at its bond to Cl", "what_changes": "the rest of the precursor", "about": "These values are gathered from the members' own records, and the series may have further members that aren't given here. A pair of members is compared in the methods that have both. The methods disagree on it if two put it in opposite orders, each by more than any stated margin, and it's otherwise too close to tell if one is within that margin. Signs are counted likewise. A percentage is null where the mean size is within the margin. Agreement between methods doesn't show that they're right.", "quantities": [{"quantity": "Mo 3d5/2 binding energy from the Fermi level, in eV", "methods_and_checks": ["Plane-wave PAW DFT in VASP 6.6.1, as the difference of total energies with and without a core hole, corrected on a surface for the hole's periodic images. Each functional takes the same structure, which r²SCAN+rVV10 in our DFT code relaxed, mostly from a learned potential's proposal. Each element's binding energies are tied to one measured line, so the functionals' agreement on their size shows little, and it's their changes between members that test them. The runs have a frozen core, and on our test molecules r²SCAN's 2p shifts of Al, Si, P and S were on average 6 to 7% larger than all-electron PySCF's, by up to 0.6 eV, and some metals' were off by as large a share or more. A small shift whose initial- and final-state parts nearly cancel can be off by a larger one. A member with unlike atoms of an element gives the sort that its note names. Unless the quantity names an element, that atom can be of another element from one member to the next, as the one that binds comes first. Outside metals each face has its own zero, its vacuum level, so a change of binding energy between faces includes that of their potentials, and spectra wouldn't show it as it stands. Members can differ in their site and coverage, and their own records have the known errors."], "members": [{"member": "MoCl₅", "note": "3d5/2 of Mo in Cl4Mo, bonded to 4 Cl, and to N of the surface; its own record has a doubt; its sort is unchecked against measurements", "r²SCAN": 228.24, "RPBE": 228.17, "PBEsol": 228.18}, {"member": "MoO₂Cl₂", "note": "3d5/2 of Mo in ClMoO2, bonded to 2 O and Cl, and to N and Ti of the surface; its sort is unchecked against measurements", "r²SCAN": 229.02, "RPBE": 228.94, "PBEsol": 228.94}], "agreement": {"margin": 0.1, "all methods": {"on_each_member's_sign": {"agree": 2, "disagree": 0}, "on_each_pair's_order": {"agree": 1, "disagree": 0}}, "RPBE against r²SCAN": {"on_each_member's_sign": {"agree": 2, "disagree": 0}, "on_each_pair's_order": {"agree": 1, "disagree": 0}, "mean_difference": -0.075, "mean_absolute_difference_as_percent_of_the_mean_size": 0.0, "mean_absolute_difference_in_changes_between_members_as_percent_of_their_mean_size": 1.3}, "PBEsol against r²SCAN": {"on_each_member's_sign": {"agree": 2, "disagree": 0}, "on_each_pair's_order": {"agree": 1, "disagree": 0}, "mean_difference": -0.07, "mean_absolute_difference_as_percent_of_the_mean_size": 0.0, "mean_absolute_difference_in_changes_between_members_as_percent_of_their_mean_size": 2.6}}}, {"quantity": "Cl 2p3/2 binding energy from the Fermi level, in eV", "methods_and_checks": ["Plane-wave PAW DFT in VASP 6.6.1, as the difference of total energies with and without a core hole, corrected on a surface for the hole's periodic images. Each functional takes the same structure, which r²SCAN+rVV10 in our DFT code relaxed, mostly from a learned potential's proposal. Each element's binding energies are tied to one measured line, so the functionals' agreement on their size shows little, and it's their changes between members that test them. The runs have a frozen core, and on our test molecules r²SCAN's 2p shifts of Al, Si, P and S were on average 6 to 7% larger than all-electron PySCF's, by up to 0.6 eV, and some metals' were off by as large a share or more. A small shift whose initial- and final-state parts nearly cancel can be off by a larger one. A member with unlike atoms of an element gives the sort that its note names. Unless the quantity names an element, that atom can be of another element from one member to the next, as the one that binds comes first. Outside metals each face has its own zero, its vacuum level, so a change of binding energy between faces includes that of their potentials, and spectra wouldn't show it as it stands. Members can differ in their site and coverage, and their own records have the known errors."], "members": [{"member": "MoCl₅", "note": "2p3/2 of Cl, bonded to Ti of the surface; its sort is unchecked against measurements", "r²SCAN": 197.86, "RPBE": 197.84, "PBEsol": 197.84}, {"member": "MoO₂Cl₂", "note": "2p3/2 of Cl, bonded to Ti of the surface; its sort is unchecked against measurements", "r²SCAN": 198.03, "RPBE": 198.03, "PBEsol": 198.0}], "agreement": {"margin": 0.1, "all methods": {"on_each_member's_sign": {"agree": 2, "disagree": 0}, "on_each_pair's_order": {"agree": 1, "disagree": 0}}, "RPBE against r²SCAN": {"on_each_member's_sign": {"agree": 2, "disagree": 0}, "on_each_pair's_order": {"agree": 1, "disagree": 0}, "mean_difference": -0.01, "mean_absolute_difference_as_percent_of_the_mean_size": 0.0, "mean_absolute_difference_in_changes_between_members_as_percent_of_their_mean_size": 11.8}, "PBEsol against r²SCAN": {"on_each_member's_sign": {"agree": 2, "disagree": 0}, "on_each_pair's_order": {"agree": 1, "disagree": 0}, "mean_difference": -0.025, "mean_absolute_difference_as_percent_of_the_mean_size": 0.0, "mean_absolute_difference_in_changes_between_members_as_percent_of_their_mean_size": 5.9}}}]}